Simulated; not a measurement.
{"formula": "Li2PbI4", "space_group": "C2/m", "property": "Bader charges", "method": {"name": "r²SCAN+rVV10, with Bader's analysis of the density", "program": "our DFT code", "known_error": "In our tests on over 100 crystals, our DFT code's and VASP's mean charges of an element differed by 0.01 e in the median, and by about 0.3 e at most, in perchlorates, where our DFT code's match a calculation with all the electrons."}, "notes": ["Sites are numbered by element in the order of the structure's list, and are given only where an element's atoms differ by 0.05 e or more.", "A Bader charge is not an oxidation state: in a salt it's usually smaller, and in an alloy it also counts how the atoms share the space.", "Our own script averages the atoms' charges, and gives any maximum of the density on a bond between two like atoms of a non-metal or metalloid to those atoms.", "The values leave out spin–orbit coupling.", "The remaining notes are on the crystal's structure and ground state.", "Without spin–orbit coupling, the gap in r²SCAN+rVV10 of a halide of Tl or Pb is typically about 10% too narrow.", "With spin–orbit coupling a gap in r²SCAN+rVV10 is usually too narrow, so it needn't be nearer the real one than the gap without."], "caution": "The crystal's structure or ground state is in some doubt; see the notes after the results.", "structure": {"cell": {"a": 15.626, "b": 4.578, "c": 7.337, "beta": 111.92}, "sites": [["Li", "4i", 0.2826, 0, 0.3343], ["Pb", "2a", 0, 0, 0], ["I", "4i", 0.1287, 0, 0.4592], ["I", "4i", 0.3614, 0, 0.034]], "relaxed_in": "r²SCAN+rVV10", "starting_structure": "a calculated one from the Alexandria database"}, "values": {"mean_charges_e": {"Li": 0.9, "Pb": 1.02, "I": -0.71}, "charges_of_unlike_sites_e": {"I1": -0.77, "I2": -0.64}, "mean_basin_volumes_Å3": {"Li": 4.3, "Pb": 26.8, "I": 51.6}}, "ground_state": {"method": "r²SCAN+rVV10", "program": "our DFT code", "energy_above_hull_meV_per_atom": 27, "magnetic_order": "none"}, "notes_on_the_results": {"notes": ["The remaining notes are on the crystal's structure and ground state.", "The crystal's relaxation moved far from the starting structure."]}, "run_times": {"this_property": ["Our DFT code, r²SCAN+rVV10 single point with Bader charges (7 atoms, 160 k-points): 51 s on 4 vCPUs (Intel Xeon)."]}}